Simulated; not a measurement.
{"formula": "Sc3FePd12", "space_group": "P4/mmm", "property": "electric field gradients and quadrupole couplings", "method": {"name": "r²SCAN", "program": "our DFT code", "known_error": "In our tests on 74 crystals, none a known magnet or with a U, 83 quadrupole couplings lay typically 10% from the measured ones, but small ones can be far off, and in four salts with nearly degenerate d orbitals Fe's Mössbauer splittings were mostly 1.6 to 3 times too large."}, "notes": ["The gradients are for atoms at rest. Vzz is the tensor's principal value of largest size. A coupling is the size of eQVzz/h, for the isotope's tabulated quadrupole moment Q (Stone, IAEA, INDC(NDS)-0833, 2021). A site's number counts its element's sites in the structure's order.", "The gradients are those of the magnetic state, whose order, uneven filling of the orbitals or slight distortion can give a site a gradient or an asymmetry that the structure's symmetry forbids. Where it makes a site's atoms differ, the largest is given. An NQR line leaves out the hyperfine field of that order, which would split it.", "The remaining notes are on the crystal's structure and ground state.", "r²SCAN puts the magnetic metals Cr, Fe and Co too low in energy beside many of their compounds, so one that has been made can seem unstable, most of all where that element is among its competing phases.", "r²SCAN can give a metal moments that are too large, or that the real one lacks, and can choose the wrong order."], "caution": "Some of these results are doubtful; see the notes after them.", "structure": {"cell": {"a": 3.948, "c": 15.774}, "sites": [["Sc", "1a", 0, 0, 0], ["Sc", "2g", 0, 0, 0.2534], ["Fe", "1b", 0, 0, 0.5], ["Pd", "1c", 0.5, 0.5, 0], ["Pd", "1d", 0.5, 0.5, 0.5], ["Pd", "2h", 0.5, 0.5, 0.2539], ["Pd", "4i", 0, 0.5, 0.127], ["Pd", "4i", 0, 0.5, 0.3815]], "relaxed_in": "r²SCAN", "starting_structure": "a calculated one from the Alexandria database"}, "values": {"sites": {"Sc1": {"Vzz_1e21_V_per_m2": 0.01}, "Sc2": {"Vzz_1e21_V_per_m2": 0.0}, "Fe": {"Vzz_1e21_V_per_m2": -1.03, "asymmetry": 0.0}, "Pd1": {"Vzz_1e21_V_per_m2": -9.08, "asymmetry": 0.0, "isotope": "105Pd", "quadrupole_coupling_size_MHz": 145, "highest_NQR_line_MHz": 43.5}, "Pd2": {"Vzz_1e21_V_per_m2": -2.4, "asymmetry": 0.0, "isotope": "105Pd", "quadrupole_coupling_size_MHz": 38.4, "highest_NQR_line_MHz": 11.5}, "Pd3": {"Vzz_1e21_V_per_m2": -8.77, "asymmetry": 0.0, "isotope": "105Pd", "quadrupole_coupling_size_MHz": 140, "highest_NQR_line_MHz": 42.0}, "Pd4": {"Vzz_1e21_V_per_m2": -8.33, "asymmetry": 0.06, "isotope": "105Pd", "quadrupole_coupling_size_MHz": 133, "highest_NQR_line_MHz": 39.8}, "Pd5": {"Vzz_1e21_V_per_m2": -4.9, "asymmetry": 0.04, "isotope": "105Pd", "quadrupole_coupling_size_MHz": 78.1, "highest_NQR_line_MHz": 23.4}}}, "ground_state": {"method": "r²SCAN", "program": "our DFT code", "energy_above_hull_meV_per_atom": 8, "magnetic_order": "antiferromagnetic"}, "notes_on_the_results": {"notes": ["At Sc1, a coarser mesh of k-points changes the gradient by 120%.", "At Sc2, Vzz is under 0.005 in size, and is counted as zero.", "The gradient at Pd1, Pd2, Pd3, Pd4 and Pd5 is what is left of large parts that cancel. In our repeats of gradients over 0.3 × 10²¹ V/m² that passed our other checks, our DFT code's and VASP's sizes differed by over a quarter at 3 of 36 sites of Pd and 12 of 55 of Pt.", "At Fe, Pd1, Pd2, Pd3, Pd4 and Pd5, a coarser mesh of k-points may change the gradient by up to a quarter, or by 0.04 × 10²¹ V/m² where it is small.", "At Sc1 the asymmetry comes out as 0.00, with Vzz along c, and 45Sc's coupling and highest NQR line as 0.071 and 0.015 MHz. Only Vzz is given as a value, and it shows only that the gradient is near zero, since in a metal so small a one may be mostly the k-mesh's noise."]}, "run_times": {"this_property": ["Our DFT code, r²SCAN single point with electric field gradients, 2 runs (32 atoms, spin-polarised): 2.1 min (128 k-points) and 2.5 min (196 k-points) on 16 vCPUs (AMD EPYC)."]}}